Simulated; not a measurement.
{"formula": "PbMnNpO5", "space_group": "P-1", "property": "band gap", "method": {"name": "HSE06, without phonons or spin–orbit coupling", "program": "dft", "known_error": "We have no test on such magnets, and in our tests on four magnetic dioxides of actinides HSE06 missed the measured gap by 0.3 eV on average."}, "notes": ["The least direct gap is taken within one spin.", "Spin–orbit coupling, which is left out, may narrow this gap.", "In our tests on 186 insulators with lead, it took 0.3 eV off the gap in the median, and up to 1.4.", "HSE06's band edges were sought on its k-mesh, at points where the ground state's bands lie at or near their edges, and where its own levels pointed to a narrower gap. So a place that symmetry doesn't fix is usually taken from those bands, and is only rough.", "Excitations within a partly filled d shell can absorb light far below this gap.", "Coordinates of k are in the reciprocal axes of the conventional cell.", "The remaining notes are on the crystal's structure and ground state.", "A partly filled 5f shell has several states in r²SCAN, and a calculation can end in one that is up to 0.1 eV per atom above the lowest, with another gap and another ranking of the magnetic orders. An order of the 5f electrons can distort a crystal far more here than it really does: in our tests it strained a cubic one by 3.5%.", "The ground state's moments on neptunium are the spins alone, without the orbital moments that spin–orbit coupling brings. The real moments on neptunium, and their order, may be quite different, or they may vanish.", "r²SCAN puts the filled 5f levels of neptunium too high and the empty ones too low, so the real gap may be much wider than r²SCAN's, as it was by 1.5 to 2 eV in our tests of three dioxides.", "r²SCAN+U can choose the wrong magnetic order, or give one to a crystal that really has none."], "structure": {"cell": {"a": 5.925, "b": 6.321, "c": 7.952, "alpha": 100.39, "beta": 110.16, "gamma": 108.35}, "sites": [["Pb", "2i", 0.0822, 0.4434, 0.7575], ["Mn", "2i", 0.3987, 0.0305, 0.7082], ["Np", "1a", 0, 0, 0], ["Np", "1h", 0.5, 0.5, 0.5], ["O", "2i", 0.2047, 0.8506, 0.1716], ["O", "2i", 0.2066, 0.3515, 0.224], ["O", "2i", 0.2701, 0.6946, 0.5425], ["O", "2i", 0.2708, 0.0934, 0.9097], ["O", "2i", 0.293, 0.2515, 0.5753]], "relaxed_in": "r²SCAN+U (U = 1.7 eV on Mn)", "starting_structure": "a calculated one from the Alexandria database"}, "values": {"band_gap_eV": 2.51, "gap_type": "indirect", "valence_top_at": "near k = (−0.14, 0.09, 0.26)", "conduction_bottom_at": "Γ", "least_direct_gap_eV": 2.54, "least_direct_gap_at": "near k = (0.1, 0, −0.1)", "band_gap_with_spin_orbit_eV": null, "sizes_of_the_largest_moments_within_atomic_spheres_μB": {"Mn": 4.01, "Np": 1.13}}, "ground_state": {"method": "r²SCAN+U", "program": "dft", "energy_above_hull_meV_per_atom": 42, "band_gap_eV": 1.49, "band_gap_with_spin_orbit_eV": 1.23, "magnetic_order": "ferromagnetic"}, "notes_on_the_results": {"notes": ["At their nearest, the two edges' k-points lie 0.24 Å⁻¹ apart.", "Both edges belong to the majority spin.", "HSE06 with spin–orbit coupling isn't set up here for magnets. The change that the coupling makes in r²SCAN+U would leave a gap of 2.25 eV, but what it does to this partly filled shell there needn't hold in HSE06.", "The remaining notes are on the crystal's structure and ground state.", "The crystal's relaxation began in space group C2/c with 16 atoms in the primitive cell, and didn't keep that symmetry."]}, "run_times": {"this_property": ["HSE06 single point with band energies, 2 runs (16 atoms, 36 k-points, bands at 9 k-points, spin-polarised): 11 to 14 min each on 16 vCPUs (Intel Xeon).", "PBEsol+U single point, 2 runs (16 atoms, 12 k-points, spin-polarised): 20 to 25 s each on 4 vCPUs (Intel Xeon).", "PBEsol+U search for the lowest filling of the orbitals (16 atoms, 12 k-points, spin-polarised, light settings): 6.8 min on 4 vCPUs (Intel Xeon).", "Together these used 7.0 vCPU-hours."]}}